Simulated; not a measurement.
{"formula": "CsZnIn2Cl5", "space_group": "I4/mcm", "property": "orbital make-up of the electronic states", "method": {"name": "r²SCAN+rVV10, with Löwdin's projections of the states", "program": "our DFT code", "known_error": "In our tests on 61 crystals, our DFT code and VASP agreed within 0.05 eV on a centre and 1 point on a share nine times in ten, but another choice of orbitals often changes a share by 10 to 60% of itself, and typically moves a centre by 0.1 eV, or by 0.3 for an early metal's d and 0.7 for a metal's p."}, "notes": ["Our DFT code projects the states on free atoms' orbitals, made orthogonal by Löwdin's method, and our own script averages over energy, so counts and shares are approximate.", "A shell's centre is the mean energy of the middle 80% of its filled states, over all its element's atoms, and its marks are the means around their 10% and 90% points. Its count includes its share of the bonds, so a formally empty shell has one too.", "In our tests against measurement (in arXiv:1505.05245 and arXiv:2007.11150), r²SCAN put the d states of Zn and Cd 1.6 to 3.2 eV too high.", "Energies are from the valence-band top, and states are counted down to −17 eV. A shell may have gaps between its marks, so its centre is a mean and needn't be a level. Weight in a distant band can pull a mark far out, and the centre too.", "The shares of the highest filled and the lowest empty state are means over any states that are degenerate with them. Those within 0.3 eV can differ, since a flatter band nearby can outweigh that state.", "The rest of the states lies in shells that aren't named, such as most elements' outer s, or in no orbital, as between the atoms. Most metals' empty p shells aren't projected on, so their neighbours' counts and shares take in part of that weight.", "The empty d shell of Cs isn't projected on, so the other atoms' shares take in part of that weight.", "These states are calculated without spin–orbit coupling, which would split Cs 5p and In 5p.", "The remaining notes are on the crystal's structure and ground state.", "The gap of a halide in r²SCAN+rVV10 is typically 25 to 35% too narrow, by our tests."], "structure": {"cell": {"a": 8.456, "c": 14.399}, "sites": [["Cs", "4a", 0, 0, 0.25], ["Zn", "4b", 0, 0.5, 0.25], ["In", "8h", 0.1654, 0.6654, 0], ["Cl", "4c", 0, 0, 0], ["Cl", "16l", 0.1488, 0.6488, 0.3477]], "relaxed_in": "r²SCAN+rVV10", "starting_structure": "a calculated one from the Alexandria database"}, "values": {"filled_shells": {"Cs 5p": {"electrons_per_atom": 6.0, "centre_eV": -7.25, "lower_mark_eV": -7.3, "upper_mark_eV": -6.5}, "Zn 3d": {"electrons_per_atom": 10.0, "centre_eV": -6.55, "lower_mark_eV": -6.7, "upper_mark_eV": -5.2}, "In 5s": {"electrons_per_atom": 1.9, "centre_eV": -2.17, "lower_mark_eV": -4.7, "upper_mark_eV": -0.3}, "In 5p": {"electrons_per_atom": 0.8, "centre_eV": null, "lower_mark_eV": null, "upper_mark_eV": -1.8}, "Cl 3p": {"electrons_per_atom": 5.6, "centre_eV": -2.79, "lower_mark_eV": -4.9, "upper_mark_eV": -1.6}}, "shares_within_0.3_eV_of_the_valence_band_top_percent": {"In 5s": 51, "Cl 3p": 45, "In 5p": 2, "the rest": 2}, "shares_within_0.3_eV_of_the_conduction_band_bottom_percent": {"In 5p": 62, "Cl 3p": 11, "In 5s": 2, "the rest": 26}, "shares_of_the_highest_filled_state_percent": {"In 5s": 54, "Cl 3p": 44, "the rest": 1}, "shares_of_the_lowest_empty_state_percent": {"In 5p": 66, "Cl 3p": 11, "In 5s": 1, "the rest": 22}}, "ground_state": {"method": "r²SCAN+rVV10", "program": "our DFT code", "energy_above_hull_meV_per_atom": 9, "magnetic_order": "none"}, "notes_on_the_results": {"notes": ["Part of In 5p lies far down, among the s bands, which pull its lower mark down to −15.2 eV, and can pull its centre too, which comes out at −5.38 eV, so neither is given as a value.", "The highest energy at which Cs 5p holds most of the states is −7.09 eV, and the next band begins 0.35 eV above that."]}, "run_times": {"this_property": ["Our DFT code, r²SCAN+rVV10 single point with density of states (18 atoms, 4×4×4 k-mesh, 8×8×8 k-mesh for the density of states): 30 s on 16 vCPUs (Intel Xeon)."]}}